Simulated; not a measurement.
{"formula": "Y4Fe3B6", "space_group": "C2/m", "property": "pair of antisites", "of": {"defect": "Fe and Y on each other's sites", "charge": 0}, "method": {"name": "r²SCAN supercell, relaxed in a fixed cell", "program": "dft", "known_error": "It wasn't checked against measurement; in our tests larger cells changed it by up to 0.52 eV, and may change it by more where the two atoms aren't neighbours or leave their sites."}, "notes": ["Two nearby atoms of unlike elements, from among B, Fe and Y, were exchanged in an antiferromagnetic supercell of 78 atoms that repeats every 9.3 Å, and all atoms were relaxed in the fixed cell.", "An element's sites are numbered in the order in which the structure lists them.", "The remaining notes are on the crystal's structure and ground state.", "r²SCAN puts the magnetic metals Cr, Fe and Co too low in energy beside many of their compounds, so one that has been made can seem unstable, most of all where that element is among its competing phases.", "r²SCAN can give a metal moments that are too large, or that the real one lacks, and can choose the wrong order."], "caution": "Some of these results are doubtful; see the notes after them.", "values": {"energy_to_exchange_two_nearby_atoms_eV": 1.51}, "structure": {"cell": {"a": 9.312, "b": 5.346, "c": 7.526, "beta": 105.2}, "sites": [["Y", "4i", 0.2244, 0, 0.769], ["Y", "4i", 0.4444, 0, 0.2318], ["Fe", "2a", 0, 0, 0], ["Fe", "4i", 0.1279, 0, 0.3315], ["B", "4h", 0, 0.1679, 0.5], ["B", "8j", 0.1669, 0.334, 0.5013]], "relaxed_in": "r²SCAN", "starting_structure": "a calculated one from the Materials Project"}, "ground_state": {"method": "r²SCAN", "program": "dft", "energy_above_hull_meV_per_atom": 75, "magnetic_order": "antiferromagnetic"}, "notes_on_the_results": {"notes": ["Those differ slightly, which adds to the error of any difference between the runs, and can by itself fail a check.", "The cheapest pair that stays exchanged is Fe1–Y2 (3.31 Å), whose exchange takes 1.51 eV.", "The mean distance to the atoms that were nearest to each site goes from 2.47 to 2.63 Å with Y on Fe1's site (2 Fe, which end at 2.55 to 2.72 Å) and from 2.64 to 2.16 Å with Fe on Y2's site (6 B). The distances that shorten by 0.4 Å or more, to under 3.6 Å, are 6 B–Fe from 2.64 to 2.16 Å and 1 Fe–Y from 3.90 to 3.19 Å. One Fe atom moves by 0.8 Å.", "The exchanged atoms' moments: Fe −1.9 μB, against −3.0 on its own site. Each is counted in a sphere whose size follows the atom's shortest bond, so part of a change can come from that. It has a net moment of 3.54 μB.", "A learned potential (PET-OMat) gave DFT its first guesses, and found no other low minimum by pushing the atoms around this pair, leaving aside any in which it goes back. Also relaxed: Fe1–Y1 (3.05 Å), 0.21 eV higher; Fe2–Y2 (3.23 Å), 0.35 eV higher; Fe2–Y2 (3.16 Å), 0.49 eV higher; B2–Fe2 (2.17 Å), 3.05 eV higher; B2–Fe2 (3.76 Å), 3.71 eV higher; B2–Fe2 (3.77 Å), 3.84 eV higher; B1–Fe2 (3.80 Å), 3.91 eV higher. Part of that comparison is only on the relaxation's coarser k-points. B1–Y1 (2.66 Å), B1–Y2 (2.64 Å), B1–Fe2 (2.15 Å), B2–Y1 (2.64 Å), B2–Y1 (2.65 Å), B2–Y2 (2.64 Å) and B2–Fe2 (2.18 Å) don't count, since on relaxing one of the two atoms goes back to its own site. Further pairs were relaxed only with that potential, which puts Fe2–Y1 (3.17 Å), Fe2–Y1 (3.18 Å), B2–Fe1 (4.09 Å) and 8 more higher, though it can misrank them.", "The remaining notes are on the crystal's structure and ground state.", "The crystal's relaxation began in space group R-3m with 13 atoms in the primitive cell, and didn't keep that symmetry.", "Against the structure on which the magnetic orders were first compared, the lowest one's relaxation strains the crystal by up to 8.2% and shifts atoms by up to 0.31 Å."]}, "run_times": {"this_property": ["The learned potential PET-OMat, relaxations of a supercell with an antisite pair, 2 runs (78 atoms): 65 s (17 defect positions) and 2.8 min (9 defect positions) on 16 vCPUs.", "r²SCAN relaxation in a fixed cell, 16 runs (78 atoms, 18 k-points, spin-polarised): from 3.7 min (8 steps) to 32 min (25 steps) on 16 vCPUs, summing to 3.3 h.", "r²SCAN single point, 15 runs (spin-polarised): from 30 s (26 atoms, 54 k-points) to 29 min (78 atoms, 144 k-points) on 16 vCPUs, summing to 2.1 h.", "r²SCAN relaxation in a fixed cell, with its SCF unconverged (78 atoms, 18 k-points, spin-polarised): 42 min on 16 vCPUs (Intel Xeon).", "r²SCAN relaxation in a fixed cell (78 atoms, 18 k-points, spin-polarised, 18 steps): 5.4 h on 32 vCPUs (Intel Xeon).", "Together these used 272 vCPU-hours.", "Its runs, timed or not, include those on the perfect crystal."]}}